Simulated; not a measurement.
{"formula": "Y2AuIn8", "space_group": "P4/mmm", "property": "electric field gradients and quadrupole couplings", "method": {"name": "r²SCAN", "program": "dft", "known_error": "These runs use's own PAW data, which differ from the ground state's."}, "notes": ["The gradients are for atoms at rest. Vzz is the tensor's principal value of largest size. A coupling is the size of eQVzz/h, for the isotope's tabulated quadrupole moment Q (Stone, IAEA, INDC(NDS)-0833, 2021). A site's number counts its element's sites in the structure's order.", "Spin–orbit coupling is left out, which can move the gradients at and beside Au and In. In our tests it moved some heavy elements' by next to nothing, and Bi's in Bi₂Se₃ by over half."], "caution": "Some of these results are doubtful; see the notes after them.", "values": {"sites": {"Y": {"Vzz_1e21_V_per_m2": null}, "Au": {"Vzz_1e21_V_per_m2": 4.48, "asymmetry": 0.0, "Vzz_axis": "along c", "isotope": "197Au", "quadrupole_coupling_size_MHz": 59.3, "highest_NQR_line_MHz": 29.6}, "In1": {"Vzz_1e21_V_per_m2": 14.5, "asymmetry": 0.09, "isotope": "115In", "quadrupole_coupling_size_MHz": 270, "highest_NQR_line_MHz": 44.9}, "In2": {"Vzz_1e21_V_per_m2": 9.68, "asymmetry": 0.0, "isotope": "115In", "quadrupole_coupling_size_MHz": 181, "highest_NQR_line_MHz": 30.1}, "In3": {"Vzz_1e21_V_per_m2": 12.7, "asymmetry": 0.1, "isotope": "115In", "quadrupole_coupling_size_MHz": 236, "highest_NQR_line_MHz": 39.3}}}, "structure": {"cell": {"a": 4.725, "c": 12.076}, "sites": [["Y", "2g", 0, 0, 0.3145], ["Au", "1a", 0, 0, 0], ["In", "2e", 0, 0.5, 0.5], ["In", "2h", 0.5, 0.5, 0.3113], ["In", "4i", 0, 0.5, 0.1312]], "relaxed_in": "r²SCAN", "starting_structure": "a calculated one from the Alexandria database"}, "ground_state": {"method": "r²SCAN", "program": "dft", "energy_above_hull_meV_per_atom": 43, "magnetic_order": "none"}, "notes_on_the_results": {"notes": ["In 10²¹ V/m², Vzz comes out as −0.1 (asymmetry 0.00) at Y. That isn't given as a value, since it changes much with the k-points.", "At Au, a coarser mesh of k-points changes the gradient by 13%.", "By Löwdin's projections in the DFT code, Au's d orbitals hold 9.58 electrons, and dxy + dx²−y² − (dxz + dyz)/2 − dz² is −0.01, with z along the axis of Vzz. These counts move charge from anions to cations, so they compare only between sites with like neighbours, and to about 0.03 electron. A positive imbalance makes Vzz more positive, but uneven p orbitals, which aren't counted, often outweigh it.", "The gradient at Au is less sure than the known error says. Those of linear gold(I) were 11 to 38% too small, and those of square-planar gold(III) up to 1.9 mm/s off, most of all where the measured one is near zero.", "At In1, In2 and In3, a coarser mesh of k-points may change the gradient by up to a quarter, or by 0.04 × 10²¹ V/m² where it is small."]}, "run_times": {"this_property": ["r²SCAN single point with electric field gradients (11 atoms, 726 k-points): 67 s on 4 vCPUs (Intel Xeon).", "r²SCAN single point with electric field gradients on a coarser k-mesh as a check (11 atoms, 324 k-points): 17 s on 4 vCPUs (Intel Xeon).", "r²SCAN single point (11 atoms, 324 k-points): 31 s on 4 vCPUs (AMD EPYC).", "Together these used 7.7 vCPU-minutes."]}}